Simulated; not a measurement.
{"series": "Wet etching by HF, with 3 further water molecules: SiR with three bridges to the cage Si₄(NH)₆", "what_changes": "the group R on the centre", "about": "These values are gathered from the members' own records, and the series may have further members that aren't given here. A pair of members is compared in the methods that have both. The methods disagree on it if two put it in opposite orders, each by more than any stated margin, and it's otherwise too close to tell if one is within that margin. Signs are counted likewise. A percentage is null where the mean size is within the margin. Agreement between methods doesn't show that they're right.", "quantities": [{"quantity": "the free-energy barrier at 25 °C, in kJ/mol, as the largest rise from the separate reactants, their complex or an intermediate", "methods_and_checks": ["Each cluster is a free molecule, whose name gives the bond that breaks after a dash, or as atoms 1 and 2 of its SMILES, and one step's rate isn't a film's etch rate. The functionals' values are def2-TZVPD single points by PySCF 2.15.1, in SMD water unless another continuum is named, on B3LYP-D4's structures, which a learned potential proposed, and with B3LYP-D4's vibrations. Any CCSD(T) is Psi4 1.11's DLPNO, with MP2's correction to the basis limit and ωB97M-V's solvation. The separate reactants are the cluster alone, and the etchant with its waters, each at 1 mol/L but for water, which is pure. Every method's barrier is along the path whose top is the lowest found by ωB97M-V, though it may start from a minimum beside that path, and every method's highest free energy is on that same path, which needn't be the lowest by the other methods. These calculations missed their check against measurements. ωB97M-V's barriers are 13 kJ/mol (17%) off on average for molecules in water, and order 49 of 53 clearly different pairs rightly, but its differences are about as far off as the measured ones are large. Against films' etch rates it's 27 kJ/mol (30%) off for Si, Ge and their compounds, and 44 (54%) too low for metals' oxides. It orders only 24 of 35 clear pairs of films rightly, and wrongly makes nitride faster than silica in dilute HF, and Ge slower than Si in H₂O₂."], "members": [{"member": "Si(NH₂)–NH at a corner of the cage Si₄(NH)₆, whose other corners bear H", "note": "Direct.", "ωB97M-V": 9.5, "PBE0-D3(BJ)": 13.9, "r²SCAN-D4": 9.3, "LC-ωPBE-D3(BJ)": 3.8, "ωB97M-V in C-PCM": 29.3}, {"member": "Si(OH)–NH at a corner of the cage Si₄(NH)₆, whose other corners bear H", "note": "Associative.", "ωB97M-V": 15.0, "PBE0-D3(BJ)": 25.3, "r²SCAN-D4": 19.8, "LC-ωPBE-D3(BJ)": 17.2, "ωB97M-V in C-PCM": 23.0}, {"member": "SiF–NH at a corner of the cage Si₄(NH)₆, whose other corners bear H", "note": "Associative.", "ωB97M-V": 31.8, "PBE0-D3(BJ)": 36.5, "r²SCAN-D4": 30.5, "LC-ωPBE-D3(BJ)": 31.5, "ωB97M-V in C-PCM": 41.0}, {"member": "SiH–NH at a corner of the cage Si₄(NH)₆, whose other corners bear H", "note": "Associative. Its record lists a doubt.", "ωB97M-V": 18.4, "PBE0-D3(BJ)": 21.7, "r²SCAN-D4": 18.3, "LC-ωPBE-D3(BJ)": 16.8, "ωB97M-V in C-PCM": 29.0}], "agreement": {"margin": 4.0, "all methods": {"on_each_member's_sign": {"agree": 3, "disagree": 0, "too_close_to_tell": 1}, "on_each_pair's_order": {"agree": 3, "disagree": 1, "too_close_to_tell": 2}}, "PBE0-D3(BJ) against ωB97M-V": {"on_each_member's_sign": {"agree": 4, "disagree": 0}, "on_each_pair's_order": {"agree": 5, "disagree": 0, "too_close_to_tell": 1}, "mean_difference": 5.68, "mean_absolute_difference_as_percent_of_the_mean_size": 30.4, "mean_absolute_difference_in_changes_between_members_as_percent_of_their_mean_size": 30.3}, "r²SCAN-D4 against ωB97M-V": {"on_each_member's_sign": {"agree": 4, "disagree": 0}, "on_each_pair's_order": {"agree": 5, "disagree": 0, "too_close_to_tell": 1}, "mean_difference": 0.8, "mean_absolute_difference_as_percent_of_the_mean_size": 8.6, "mean_absolute_difference_in_changes_between_members_as_percent_of_their_mean_size": 26.2}, "LC-ωPBE-D3(BJ) against ωB97M-V": {"on_each_member's_sign": {"agree": 3, "disagree": 0, "too_close_to_tell": 1}, "on_each_pair's_order": {"agree": 5, "disagree": 0, "too_close_to_tell": 1}, "mean_difference": -1.35, "mean_absolute_difference_as_percent_of_the_mean_size": 13.1, "mean_absolute_difference_in_changes_between_members_as_percent_of_their_mean_size": 35.6}, "ωB97M-V in C-PCM against ωB97M-V": {"on_each_member's_sign": {"agree": 4, "disagree": 0}, "on_each_pair's_order": {"agree": 3, "disagree": 1, "too_close_to_tell": 2}, "mean_difference": 11.9, "mean_absolute_difference_as_percent_of_the_mean_size": 63.7, "mean_absolute_difference_in_changes_between_members_as_percent_of_their_mean_size": 52.3}}}, {"quantity": "the path's highest free energy above the separate reactants at 25 °C, in kJ/mol", "methods_and_checks": ["Each cluster is a free molecule, whose name gives the bond that breaks after a dash, or as atoms 1 and 2 of its SMILES, and one step's rate isn't a film's etch rate. The functionals' values are def2-TZVPD single points by PySCF 2.15.1, in SMD water unless another continuum is named, on B3LYP-D4's structures, which a learned potential proposed, and with B3LYP-D4's vibrations. Any CCSD(T) is Psi4 1.11's DLPNO, with MP2's correction to the basis limit and ωB97M-V's solvation. The separate reactants are the cluster alone, and the etchant with its waters, each at 1 mol/L but for water, which is pure. Every method's barrier is along the path whose top is the lowest found by ωB97M-V, though it may start from a minimum beside that path, and every method's highest free energy is on that same path, which needn't be the lowest by the other methods. These calculations missed their check against measurements. ωB97M-V's barriers are 13 kJ/mol (17%) off on average for molecules in water, and order 49 of 53 clearly different pairs rightly, but its differences are about as far off as the measured ones are large. Against films' etch rates it's 27 kJ/mol (30%) off for Si, Ge and their compounds, and 44 (54%) too low for metals' oxides. It orders only 24 of 35 clear pairs of films rightly, and wrongly makes nitride faster than silica in dilute HF, and Ge slower than Si in H₂O₂."], "members": [{"member": "Si(NH₂)–NH at a corner of the cage Si₄(NH)₆, whose other corners bear H", "ωB97M-V": 9.5, "PBE0-D3(BJ)": 12.3, "r²SCAN-D4": 7.7, "LC-ωPBE-D3(BJ)": 3.2, "ωB97M-V in C-PCM": 29.3}, {"member": "Si(OH)–NH at a corner of the cage Si₄(NH)₆, whose other corners bear H", "ωB97M-V": 11.7, "PBE0-D3(BJ)": 13.7, "r²SCAN-D4": 7.0, "LC-ωPBE-D3(BJ)": 8.9, "ωB97M-V in C-PCM": 23.0}, {"member": "SiF–NH at a corner of the cage Si₄(NH)₆, whose other corners bear H", "ωB97M-V": 31.8, "PBE0-D3(BJ)": 36.5, "r²SCAN-D4": 30.5, "LC-ωPBE-D3(BJ)": 31.5, "ωB97M-V in C-PCM": 41.0}, {"member": "SiH–NH at a corner of the cage Si₄(NH)₆, whose other corners bear H", "ωB97M-V": 18.4, "PBE0-D3(BJ)": 21.7, "r²SCAN-D4": 18.3, "LC-ωPBE-D3(BJ)": 16.8, "ωB97M-V in C-PCM": 29.0}], "agreement": {"margin": 4.0, "all methods": {"on_each_member's_sign": {"agree": 3, "disagree": 0, "too_close_to_tell": 1}, "on_each_pair's_order": {"agree": 4, "disagree": 1, "too_close_to_tell": 1}}, "PBE0-D3(BJ) against ωB97M-V": {"on_each_member's_sign": {"agree": 4, "disagree": 0}, "on_each_pair's_order": {"agree": 5, "disagree": 0, "too_close_to_tell": 1}, "mean_difference": 3.2, "mean_absolute_difference_as_percent_of_the_mean_size": 17.9, "mean_absolute_difference_in_changes_between_members_as_percent_of_their_mean_size": 11.7}, "r²SCAN-D4 against ωB97M-V": {"on_each_member's_sign": {"agree": 4, "disagree": 0}, "on_each_pair's_order": {"agree": 5, "disagree": 0, "too_close_to_tell": 1}, "mean_difference": -1.97, "mean_absolute_difference_as_percent_of_the_mean_size": 11.1, "mean_absolute_difference_in_changes_between_members_as_percent_of_their_mean_size": 19.4}, "LC-ωPBE-D3(BJ) against ωB97M-V": {"on_each_member's_sign": {"agree": 3, "disagree": 0, "too_close_to_tell": 1}, "on_each_pair's_order": {"agree": 5, "disagree": 0, "too_close_to_tell": 1}, "mean_difference": -2.75, "mean_absolute_difference_as_percent_of_the_mean_size": 15.4, "mean_absolute_difference_in_changes_between_members_as_percent_of_their_mean_size": 26.1}, "ωB97M-V in C-PCM against ωB97M-V": {"on_each_member's_sign": {"agree": 4, "disagree": 0}, "on_each_pair's_order": {"agree": 4, "disagree": 0, "too_close_to_tell": 2}, "mean_difference": 12.7, "mean_absolute_difference_as_percent_of_the_mean_size": 71.3, "mean_absolute_difference_in_changes_between_members_as_percent_of_their_mean_size": 44.2}}}, {"quantity": "the free energy of the whole reaction with the neutral reagent, between separate molecules with no explicit water at 25 °C, in kJ/mol", "methods_and_checks": ["Each cluster is a free molecule, whose name gives the bond that breaks after a dash, or as atoms 1 and 2 of its SMILES, and one step's rate isn't a film's etch rate. The functionals' values are def2-TZVPD single points by PySCF 2.15.1, in SMD water unless another continuum is named, on B3LYP-D4's structures, which a learned potential proposed, and with B3LYP-D4's vibrations. Any CCSD(T) is Psi4 1.11's DLPNO, with MP2's correction to the basis limit and ωB97M-V's solvation. The separate reactants are the cluster alone, and the etchant with its waters, each at 1 mol/L but for water, which is pure.", "Against eight measured equilibria, ωB97M-V's net reactions are 28 kJ/mol (109%) too favourable for the four in which HF replaces a borate's OH, and 6 (47%) off on average for the rest.", "Against the NBS tables (Wagman et al., J. Phys. Chem. Ref. Data 11, Suppl. 2, 1982), ωB97M-V in SMD hydrates a lone HF 14 kJ/mol (43%) too weakly, and a water 4 kJ/mol (16%) too strongly, which by itself makes the side with HF too high."], "members": [{"member": "Si(NH₂)–NH at a corner of the cage Si₄(NH)₆, whose other corners bear H", "ωB97M-V": -132.0, "PBE0-D3(BJ)": -129.2, "r²SCAN-D4": -141.2, "LC-ωPBE-D3(BJ)": -127.3, "CCSD(T)": -133.7, "ωB97M-V in C-PCM": -132.9}, {"member": "Si(OH)–NH at a corner of the cage Si₄(NH)₆, whose other corners bear H", "ωB97M-V": -123.2, "PBE0-D3(BJ)": -125.0, "r²SCAN-D4": -135.8, "LC-ωPBE-D3(BJ)": -120.7, "CCSD(T)": -124.2, "ωB97M-V in C-PCM": -122.8}, {"member": "SiF–NH at a corner of the cage Si₄(NH)₆, whose other corners bear H", "ωB97M-V": -132.8, "PBE0-D3(BJ)": -130.0, "r²SCAN-D4": -142.4, "LC-ωPBE-D3(BJ)": -128.1, "CCSD(T)": -135.7, "ωB97M-V in C-PCM": -134.0}, {"member": "SiH–NH at a corner of the cage Si₄(NH)₆, whose other corners bear H", "ωB97M-V": -136.7, "PBE0-D3(BJ)": -134.1, "r²SCAN-D4": -146.1, "LC-ωPBE-D3(BJ)": -132.2, "CCSD(T)": -138.2, "ωB97M-V in C-PCM": -137.7}], "agreement": {"margin": 4.0, "all methods": {"on_each_member's_sign": {"agree": 4, "disagree": 0}, "on_each_pair's_order": {"agree": 4, "disagree": 0, "too_close_to_tell": 2}}, "PBE0-D3(BJ) against ωB97M-V": {"on_each_member's_sign": {"agree": 4, "disagree": 0}, "on_each_pair's_order": {"agree": 4, "disagree": 0, "too_close_to_tell": 2}, "mean_difference": 1.6, "mean_absolute_difference_as_percent_of_the_mean_size": 1.9, "mean_absolute_difference_in_changes_between_members_as_percent_of_their_mean_size": 33.9}, "r²SCAN-D4 against ωB97M-V": {"on_each_member's_sign": {"agree": 4, "disagree": 0}, "on_each_pair's_order": {"agree": 4, "disagree": 0, "too_close_to_tell": 2}, "mean_difference": -10.2, "mean_absolute_difference_as_percent_of_the_mean_size": 7.8, "mean_absolute_difference_in_changes_between_members_as_percent_of_their_mean_size": 25.2}, "LC-ωPBE-D3(BJ) against ωB97M-V": {"on_each_member's_sign": {"agree": 4, "disagree": 0}, "on_each_pair's_order": {"agree": 4, "disagree": 0, "too_close_to_tell": 2}, "mean_difference": 4.1, "mean_absolute_difference_as_percent_of_the_mean_size": 3.1, "mean_absolute_difference_in_changes_between_members_as_percent_of_their_mean_size": 16.5}, "CCSD(T) against ωB97M-V": {"on_each_member's_sign": {"agree": 4, "disagree": 0}, "on_each_pair's_order": {"agree": 4, "disagree": 0, "too_close_to_tell": 2}, "mean_difference": -1.77, "mean_absolute_difference_as_percent_of_the_mean_size": 1.4, "mean_absolute_difference_in_changes_between_members_as_percent_of_their_mean_size": 14.3}, "ωB97M-V in C-PCM against ωB97M-V": {"on_each_member's_sign": {"agree": 4, "disagree": 0}, "on_each_pair's_order": {"agree": 4, "disagree": 0, "too_close_to_tell": 2}, "mean_difference": -0.675, "mean_absolute_difference_as_percent_of_the_mean_size": 0.7, "mean_absolute_difference_in_changes_between_members_as_percent_of_their_mean_size": 11.9}}}]}